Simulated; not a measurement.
{"formula": "Cs2NaInF6", "space_group": "Fm-3m", "property": "phonon spectrum", "method": {"name": "harmonic phonons by finite displacements in r²SCAN", "program": "The DFT code for the forces and phonopy 4.13 for the interpolation, with our own scripts for the force constants and sums", "known_error": "In our tests of r²SCAN on insulators without moments, the highest optical frequency at Γ, without any longitudinal shift, was typically 1.3% from the measured one (91 crystals) and the entropy at 298 K 1.2% (62), with nine in ten within about 6 and 4%, but one soft polar mode was 30% too low."}, "notes": ["The force constants are from frozen waves at 8 distinct wavevectors, on a superlattice that is at least 25 Å across.", "The LO–TO splitting is from Born charges and ε∞ found by perturbation theory with r²SCAN.", "The sums over the modes are given whether or not the crystal survives to each temperature, and leave out anharmonicity and thermal expansion.", "An instability between the calculated wavevectors could be missed, as could a weak one to a uniform strain.", "The Debye temperature is that of a Debye spectrum with the same mean frequency, and can lie far from the usual one, which rests on the sound waves.", "The dispersion's lines are in the reciprocal axes of the conventional cell, and run from Γ up to the wave that doubles the primitive cell. At ζ = 0 the longitudinal modes have their shift for that direction.", "The remaining notes are on the crystal's structure and ground state.", "The gap of a halide in r²SCAN is typically 25 to 35% too narrow, by our tests."], "structure": {"cell": {"a": 8.885}, "sites": [["Cs", "8c", 0.25, 0.25, 0.25], ["Na", "4a", 0, 0, 0], ["In", "4b", 0.5, 0.5, 0.5], ["F", "24e", 0.2644, 0, 0]], "relaxed_in": "r²SCAN", "starting_structure": "a measured one from the Crystallography Open Database"}, "values": {"has_imaginary_modes": false, "highest_frequency_cm-1": 479, "optical_frequencies_at_gamma_cm-1": [76, 76, 76, 96, 96, 96, 107, 107, 107, 154, 154, 154, 182, 182, 182, 203, 203, 203, 212, 212, 212, 345, 345, 427, 427, 427, 479], "frequencies_at_zone_boundary_cm-1": {"L": [51, 51, 66, 66, 74, 76, 102, 102, 108, 117, 122, 122, 147, 167, 167, 175, 181, 181, 201, 201, 206, 206, 250, 255, 358, 358, 418, 418, 469, 474], "X": [63, 63, 64, 64, 65, 91, 91, 91, 101, 112, 134, 134, 155, 155, 163, 164, 181, 181, 198, 198, 216, 216, 244, 277, 344, 398, 427, 427, 433, 472]}, "dispersion_cm-1": {"(ζ, 0, 0)": {"ζ = 0": [0, 0, 0, 76, 76, 76, 96, 96, 106, 107, 107, 107, 154, 154, 154, 182, 182, 196, 203, 203, 212, 212, 212, 267, 345, 345, 427, 427, 466, 479], "ζ = 1/2": [39, 39, 61, 71, 73, 73, 94, 94, 109, 114, 119, 119, 157, 157, 159, 175, 180, 180, 202, 202, 214, 214, 228, 271, 345, 365, 427, 427, 455, 476], "ζ = 1": [63, 63, 64, 64, 65, 91, 91, 91, 101, 112, 134, 134, 155, 155, 163, 164, 181, 181, 198, 198, 216, 216, 244, 277, 344, 398, 427, 427, 433, 472]}, "(ζ, ζ, 0)": {"ζ = 0": [0, 0, 0, 76, 76, 76, 96, 96, 106, 107, 107, 107, 154, 154, 154, 182, 182, 196, 203, 203, 212, 212, 212, 267, 345, 345, 427, 427, 466, 479], "ζ = 1/2": [46, 52, 67, 70, 71, 77, 95, 101, 107, 118, 121, 123, 152, 161, 163, 176, 181, 182, 202, 202, 206, 207, 246, 263, 358, 358, 418, 428, 460, 474], "ζ = 1": [63, 63, 64, 64, 65, 91, 91, 91, 101, 112, 134, 134, 155, 155, 163, 164, 181, 181, 198, 198, 216, 216, 244, 277, 344, 398, 427, 427, 433, 472]}, "(ζ, ζ, ζ)": {"ζ = 0": [0, 0, 0, 76, 76, 76, 96, 96, 106, 107, 107, 107, 154, 154, 154, 182, 182, 196, 203, 203, 212, 212, 212, 267, 345, 345, 427, 427, 466, 479], "ζ = 1/4": [32, 32, 57, 73, 73, 74, 99, 99, 104, 111, 114, 114, 151, 160, 160, 182, 182, 187, 201, 201, 210, 210, 227, 265, 351, 351, 423, 423, 466, 477], "ζ = 1/2": [51, 51, 66, 66, 74, 76, 102, 102, 108, 117, 122, 122, 147, 167, 167, 175, 181, 181, 201, 201, 206, 206, 250, 255, 358, 358, 418, 418, 469, 474]}}, "density_of_states": {"bin_width_cm-1": 25, "percent_of_modes": [0, 3, 15, 8, 12, 3, 12, 9, 12, 2, 4, 0, 0, 1, 5, 1, 4, 4, 5, 1]}, "mean_frequency_cm-1": 196, "mean_frequency_by_element_cm-1": {"Cs": 73, "Na": 180, "In": 181, "F": 242}, "debye_temperature_of_the_mean_frequency_K": 376, "widest_gap_cm-1": 67, "branch_groups": [{"branches": 12, "range_cm-1": [0, 134], "kinetic_energy_percent": {"Cs": 49, "F": 34, "In": 15}}, {"branches": 12, "range_cm-1": [147, 277], "kinetic_energy_percent": {"F": 71, "Na": 23}}, {"branches": 2, "range_cm-1": [344, 398], "kinetic_energy_percent": {"F": 99}}, {"branches": 4, "range_cm-1": [418, 479], "kinetic_energy_percent": {"F": 86, "In": 14}}], "zero_point_energy_meV_per_atom": 36.5, "vibrational_free_energy_meV_per_atom": {"50 K": 36, "100 K": 32, "200 K": 13, "298 K": -16, "600 K": -147, "1000 K": -379}, "vibrational_entropy_J_per_K_mol_atoms": {"50 K": 4.0, "100 K": 11.6, "200 K": 24.0, "298 K": 32.6, "600 K": 49.2, "1000 K": 61.7}, "isochoric_heat_capacity_J_per_K_mol_atoms": {"50 K": 7.4, "100 K": 14.6, "200 K": 20.6, "298 K": 22.7, "600 K": 24.3, "1000 K": 24.7}, "isochoric_specific_heat_at_298_K_J_per_g_K": 0.438, "mean_on_site_force_constant_N_per_m": {"Cs": 46, "Na": 46, "In": 345, "F": 83}, "rms_displacement_along_one_axis_at_298_K_Å": {"Cs": 0.118, "Na": 0.119, "In": 0.091, "F": 0.129}, "rms_displacement_along_one_axis_at_0_K_Å": {"Cs": 0.044, "Na": 0.066, "In": 0.037, "F": 0.07}}, "ground_state": {"method": "r²SCAN", "program": "dft", "energy_above_hull_meV_per_atom": 0, "magnetic_order": "none"}, "notes_on_the_results": {"notes": ["The optical frequencies at Γ are without the shift of the longitudinal modes, which takes none above the highest.", "The zone's boundary is listed only where a wave doubles the cell. The softest mode there has 64% of its kinetic energy on Cs, 20% on In and 15% on F, and moves the atoms mostly across the wavevector. Cs moves furthest."]}, "run_times": {"this_property": ["r²SCAN single point, 13 runs: from 9 s (10 atoms, 4×4×4 k-mesh) to 25 s (20 atoms, 32 k-points) on 4 vCPUs (AMD EPYC), summing to 4.2 min.", "r²SCAN single point, 25 runs (40 atoms, 16 k-points): 11 to 17 s each on 16 vCPUs (AMD EPYC), summing to 6.0 min.", "r²SCAN DFPT permittivity and Born charges with their ground state (10 atoms, 4×4×4 k-mesh, further k-points of its own for the field's response): 18 s on 4 vCPUs (AMD EPYC).", "phonopy, phonon spectrum and thermal properties from given force constants (10 atoms): 2 s on 4 vCPUs (AMD EPYC).", "phonopy, phonon density of states from given force constants (10 atoms): 3 s on 4 vCPUs (AMD EPYC).", "phonopy, phonon dispersion from given force constants (10 atoms): 2 s on 4 vCPUs (AMD EPYC).", "Together these used 1.9 vCPU-hours."]}}